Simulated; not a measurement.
{"formula": "Sr3Pt7Cu2", "space_group": "R-3m", "property": "relaxed structure and formation energy", "method": {"name": "r²SCAN", "program": "our DFT code", "known_error": "On alloys and other crystals with few anions or none in our tests, it missed measured formation enthalpies by 0.05 eV per atom and volumes by 1.5% on average. Its competing phases and elements may have used any of our builds. Put on one zero, their energies agreed within 0.13 meV per atom in nine of ten, but about one magnetic run in fifty ended in another state."}, "notes": ["A learned potential took the relaxation's first steps, and DFT finished it. No distortion of lower symmetry was looked for, except any that an order of spins or orbitals brings, so the crystal may be unstable against one.", "The values with spin–orbit coupling rest on a further run, with no atom moved. All the others leave it out. In our tests on six compounds, our DFT code and VASP differed by 0.01 eV per atom on average in the coupling's effect on the formation energy.", "The hull is built from a list of measured and predicted phases of these elements, in the same method. Most of those were relaxed by a learned potential and then loosely by DFT, which in a few left the potential's cell as it was.", "In our tests the cohesive energies of 22 transition metals missed by 0.4 eV per atom on average, and a compound carries its elements' errors in proportion.", "The states at the Fermi level are averaged over about 0.1 eV.", "A label such as Sr1 counts that element's sites, in the structure's order.", "The formation energy is relative to fcc Sr (ferromagnetic in r²SCAN, unlike the real metal; the moments lower that metal by about 8 meV per Sr atom), fcc Pt and fcc Cu.", "Our list of phases has no other structure of this formula, so none was compared."], "values": {"formation_energy_eV_per_atom": -0.764, "energy_above_hull_meV_per_atom": 2, "cohesive_energy_eV_per_atom": 5.18, "band_gap_eV": 0.0, "states_at_fermi_level_per_eV_per_atom": 0.49, "unenhanced_sommerfeld_coefficient_mJ_per_K2_per_mol_of_atoms": 1.15, "density_g_per_cm3": 13.01, "volume_Å3_per_atom": 18.68, "magnetic_order": "none", "formation_energy_with_spin_orbit_eV_per_atom": -0.735, "band_gap_with_spin_orbit_eV": 0.0, "states_at_fermi_level_with_spin_orbit_per_eV_per_atom": 0.5, "dimensions_of_bonding": 3, "is_polar": false, "nearest_neighbours_Å": {"Pt–Cu": 2.58, "Pt–Pt": 2.73, "Sr–Cu": 3.16, "Sr–Pt": 3.17}, "neighbours": {"Sr1": "6 Cu at 3.16 Å, 12 Pt at 3.42 Å and 2 Sr at 3.65 Å", "Sr2": "12 Pt (6 at 3.17, 3 at 3.23 and 3 at 3.32 Å) and 4 Sr (3 at 3.43 and 1 at 3.65 Å)", "Pt1": "6 Pt at 2.76 Å and 6 Sr at 3.23 Å [icosahedron]", "Pt2": "2 Cu at 2.58 and 2.60 Å, 5 Pt (2 at 2.73, 2 at 2.75 and 1 at 2.76 Å) and 5 Sr (2 at 3.17, 1 at 3.32 and 2 at 3.42 Å) [icosahedron]", "Cu": "6 Pt (3 at 2.58 and 3 at 2.60 Å), 3 Sr at 3.16 Å and 3 Cu at 3.16 Å"}, "lowest_mixture_of_other_formulas": [{"formula": "SrPt2", "space_group": "Fd-3m", "share_of_atoms": 0.5, "formation_energy_eV_per_atom": -0.946, "structure_is_from": "the Materials Project"}, {"formula": "SrPt3Cu2", "space_group": "P6/mmm", "share_of_atoms": 0.5, "formation_energy_eV_per_atom": -0.587, "structure_is_from": "OQMD"}], "energy_above_that_mixture_meV_per_atom": 2}, "structure": {"cell": {"a": 5.479, "c": 25.862}, "sites": [["Sr", "3a", 0, 0, 0], ["Sr", "6c", 0, 0, 0.141], ["Pt", "3b", 0, 0, 0.5], ["Pt", "18h", 0.166, 0.834, 0.254], ["Cu", "6c", 0, 0, 0.333]], "relaxed_in": "r²SCAN", "before_relaxation": {"source": "a calculated one from the Alexandria database", "space_group": "R-3m", "cell": {"a": 5.537, "c": 26.06}, "sites": [["Sr", "3a", 0, 0, 0], ["Sr", "6c", 0, 0, 0.1408], ["Pt", "3b", 0, 0, 0.5], ["Pt", "18h", 0.1659, 0.8341, 0.2536], ["Cu", "6c", 0, 0, 0.333]]}}, "notes_on_the_results": {"notes": ["The relaxed crystal is itself among the listed phases, one from Alexandria.", "No lower state came from starting with parallel spins."]}, "run_times": {"relaxation_and_ground_state": ["The learned potential PET-MAD, first guess at the structure, which DFT may not use (12 atoms): 15 s on 4 vCPUs (AMD EPYC).", "Our DFT code, r²SCAN single point, 5 runs (12 atoms): from 12 s (49 k-points, spin-polarised) to 28 s (500 k-points) on 4 vCPUs (AMD EPYC), summing to 94 s.", "Our DFT code, r²SCAN relaxation (12 atoms, 196 k-points, 4 steps): 10 s on 16 vCPUs (AMD EPYC).", "Our DFT code, r²SCAN single point with band energies (12 atoms, 196 k-points, bands at 98 k-points): 13 s on 16 vCPUs (AMD EPYC).", "Our DFT code, r²SCAN single point with density of states (12 atoms, 108 k-points, 864-point k-mesh for the density of states): 9 s on 16 vCPUs (AMD EPYC).", "Our DFT code, r²SCAN+SOC single point with density of states (12 atoms, 108 k-points, 864-point k-mesh for the density of states): 33 s on 16 vCPUs (AMD EPYC).", "Together these used 25 vCPU-minutes."]}}